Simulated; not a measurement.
{"material": "amorphous SiO₂/largely crystalline HfO₂ with an oxide layer of Zr, at 3.6×10¹⁴ cations/cm²", "family": "thinner and thicker dipole layers between amorphous silica and largely crystalline hafnia", "design": {"dopant": "Zr", "codopant": null, "share": 50, "cations": 4}, "added_cations_1e14_per_cm2": {"Zr": 3.63}, "method": "Learned potentials made this structure. NEP89 quenched the two films, and PET-MAD relaxed them, and then, with every mass set to 25 u, melted the middle of the stack at 5000 K, held it at 3200 K for 4.5 ps, cooled it to 1400 K in 9 ps and then to 100 K, and relaxed it. r²SCAN at 500 eV (PAW, Γ point, dipole correction) then relaxed it for up to 12 steps, towards 0.12 eV/Å. Atoms tagged 0 stayed where the potentials put them, and those tagged 2 moved as one body. The undoped stacks' and crystalline oxides' values were calculated beforehand in the DFT code, with the same PAW files. A threshold shift is the vacuum step of a blank, which is the same stack with a layer of HfO₂, less this stack's. The blank's layer has as many cations as this one. What HSE06 adds to the blank is taken from a blank with eight. No cell was tested for whether bonds still join the silica to the hafnia.", "check_against_measurements": "At this dose the method failed its check. With La, Al and Y, mean shifts from the blank were 0.165 V off, where predicting no shift gives 0.166, though the three came out in the measured order. From the stack with no layer, which wasn't the check's zero, they were 0.05 V off. The measured values were interpolated or scaled from other doses, and the other elements and quantities are unchecked at this one. No measured shift was compared for Zr.", "limits": "There is no silicon channel, gate metal or fixed charge, and the layer was put at the interface by hand. The potentials have no explicit long-range electrostatics. PET-MAD's energies favour large dipoles more than r²SCAN's do, so it probably exaggerates differences between layers. The slab's free faces can set its gap. The melt's height is fixed by an assumed volume for each oxide, which the added thickness mostly repeats.", "note": "This is one small glass. Its step scatters from glass to glass by 0.6 to 1.2 V, depending on the layer, so only the mean of many is a prediction. A state's shares are as the DFT code divides it among the atoms, and another division would give other shares.", "zero_of_the_shifts": "The blank only adds HfO₂ to HfO₂, which should shift nothing, yet its vacuum step lies 0.21 ± 0.05 V from that of the stack with no layer, for an unknown cause. So the zero of these shifts is unsure by about that much, and those from the blank were mostly more negative than the measured ones. This layer's mean shift is negative from the blank and positive from the stack with no layer, so the calculation doesn't show which way it moves a threshold.", "threshold_shift_of_all_cells_V": {"mean": -0.005, "standard_error": 0.066, "cells": 126, "mean_from_the_stack_with_no_layer": 0.207}, "r2SCAN": {"vacuum_step_hafnia_less_silica_eV": -0.163, "slab_gap_eV": 3.871, "highest_filled_state_shares": {"O": 0.96, "Si": 0.0, "Hf": 0.04, "Zr": 0.0}, "lowest_empty_state_shares": {"O": 0.6, "Si": 0.38, "Hf": 0.01, "Zr": 0.01}, "threshold_shift_V": -1.066, "largest_force_left_eV_per_angstrom": 0.128, "dopants": {"Zr": {"effective_coordination_number": 5.41, "oxygen_bond_angstrom": 2.095, "share_of_its_oxygens_on_Si": 0.33, "share_of_its_oxygens_on_Hf": 0.76}}, "Si_O_Si_bridges": 41, "oxygens_on_one_Si": 13, "O_O_bonds": 0}, "structure_from_the_learned_potentials": {"cell_angstrom": [10.5, 10.5, 28.0], "elements": "O Si Si O O O Si O O O O Si O Si Si O Si Si O O O Si Si O O O O O O O O O Si O O O Si Si O O O Si O O O O Si O Si O Si O O O O Si O O Si Si O O Si Si O O Si O Si O O O Hf O O Hf O O Hf O O O Hf Hf Hf O O Hf O O Hf O O Hf O O O Hf O O O O O O Hf Hf O O O O O O O O O O O Hf Hf O O O O O O Hf Hf O O Hf O O Hf Hf Hf O O O O Hf O Hf Hf Hf Zr Zr Zr O O O O O O O O Zr", "tags": "110111100111101011111011101101111001010000000011000001100111110010010000122122112221122122111222111111122111211212221221112122122211222221111221111111111111", "positions_angstrom": [[1.721, 2.482, 9.318], [1.646, 8.157, 9.487], [0.545, 3.571, 8.908], [9.186, 1.084, 17.085], [10.459, 4.416, 10.169], [8.602, 4.014, 12.033], [2.949, 2.198, 10.394], [4.433, 6.752, 5.321], [5.133, 9.379, 5.817], [8.379, 9.072, 10.8], [4.853, 5.527, 9.539], [9.31, 7.52, 10.804], [0.413, 9.409, 15.212], [8.955, 9.348, 6.957], [2.85, 7.481, 14.151], [5.259, 4.156, 5.377], [9.963, 4.818, 11.72], [0.137, 10.422, 13.977], [0.518, 9.766, 12.508], [5.73, 9.875, 10.617], [6.189, 5.096, 12.561], [8.358, 6.497, 8.211], [1.13, 10.484, 11.2], [7.81, 9.343, 15.447], [3.253, 3.6, 11.12], [4.256, 7.725, 7.758], [8.513, 6.59, 9.788], [9.634, 6.462, 11.972], [6.817, 6.023, 8.135], [6.939, 10.228, 13.009], [7.019, 6.81, 14.851], [6.34, 2.614, 12.54], [6.767, 9.295, 11.723], [9.848, 2.943, 7.934], [9.446, 10.3, 8.171], [3.844, 3.887, 14.001], [4.066, 5.213, 5.755], [5.719, 0.596, 9.54], [5.896, 3.523, 7.787], [5.955, 1.586, 5.862], [10.474, 4.151, 5.644], [6.244, 3.152, 6.241], [1.408, 8.662, 7.994], [2.59, 8.597, 5.754], [10.284, 9.016, 6.032], [8.441, 7.936, 7.531], [6.973, 3.901, 11.796], [1.248, 1.07, 14.238], [6.064, 0.06, 6.475], [7.864, 3.404, 6.055], [1.165, 8.214, 6.461], [2.559, 4.74, 5.307], [1.379, 4.453, 7.81], [7.449, 0.856, 9.648], [4.429, 1.568, 9.903], [1.242, 4.994, 6.259], [0.971, 6.608, 6.29], [2.581, 6.82, 9.465], [7.716, 0.088, 14.45], [8.882, 0.057, 9.694], [6.352, 7.835, 12.124], [6.828, 4.029, 10.147], [9.262, 3.897, 6.719], [3.867, 6.323, 8.548], [2.079, 9.434, 10.368], [5.434, 0.229, 7.975], [4.122, 8.143, 6.16], [0.162, 7.909, 10.08], [6.134, 4.733, 8.848], [9.126, 5.378, 7.361], [7.634, 10.082, 6.318], [3.843, 5.244, 7.354], [3.839, 2.295, 17.305], [5.633, 7.678, 20.876], [5.632, 10.402, 20.683], [2.584, 10.473, 15.211], [9.133, 7.678, 20.875], [7.385, 5.192, 22.637], [2.698, 4.641, 12.673], [7.062, 1.43, 15.109], [9.135, 10.401, 20.683], [0.382, 2.751, 22.687], [9.133, 3.899, 22.264], [0.33, 2.463, 17.475], [7.285, 7.744, 16.612], [3.882, 5.192, 22.638], [9.131, 2.427, 20.875], [3.995, 7.54, 17.315], [3.882, 8.001, 22.69], [7.382, 2.75, 22.693], [9.185, 10.248, 18.588], [2.059, 1.001, 17.011], [0.719, 4.485, 12.665], [9.134, 9.148, 22.266], [0.384, 8.0, 22.689], [0.384, 10.443, 22.64], [0.366, 6.269, 19.024], [2.1, 4.995, 18.552], [5.717, 6.367, 17.139], [4.134, 7.09, 15.113], [7.463, 6.261, 19.054], [7.48, 1.038, 19.029], [0.426, 1.052, 19.051], [0.382, 5.193, 22.638], [2.134, 3.898, 22.264], [5.744, 10.067, 18.544], [2.547, 8.988, 16.692], [3.67, 1.12, 19.0], [7.383, 10.441, 22.64], [3.905, 9.027, 18.832], [5.515, 8.88, 16.888], [9.135, 5.152, 20.68], [3.891, 6.317, 19.037], [2.134, 10.401, 20.683], [5.634, 5.152, 20.681], [5.634, 2.427, 20.877], [5.668, 3.382, 16.265], [5.634, 3.899, 22.264], [7.382, 6.563, 21.164], [3.313, 6.558, 12.823], [4.036, 3.846, 18.562], [2.145, 6.469, 17.163], [2.134, 2.427, 20.875], [7.254, 3.749, 18.537], [3.883, 2.751, 22.69], [3.883, 1.312, 21.166], [5.722, 5.029, 18.594], [7.384, 8.0, 22.691], [2.132, 5.152, 20.681], [2.133, 9.148, 22.265], [0.35, 3.803, 18.915], [0.338, 9.092, 18.135], [0.382, 6.562, 21.163], [5.634, 9.149, 22.266], [0.382, 1.312, 21.164], [2.133, 7.679, 20.873], [3.883, 10.442, 22.641], [2.056, 3.518, 17.044], [5.622, 1.166, 17.408], [2.168, 10.129, 18.551], [4.039, 1.365, 15.223], [7.382, 1.313, 21.166], [3.882, 6.563, 21.163], [7.416, 2.246, 17.211], [0.606, 7.692, 16.498], [5.391, 2.633, 14.415], [9.168, 5.181, 18.473], [1.425, 7.011, 14.702], [10.222, 0.527, 10.456], [9.168, 0.52, 13.888], [9.214, 3.646, 16.959], [7.592, 9.038, 18.34], [9.235, 6.856, 16.883], [3.033, 9.065, 13.86], [2.188, 1.187, 11.437], [5.645, 6.651, 13.59]]}, "structure_after_r2SCAN": {"cell_angstrom": [10.5, 10.5, 28.0], "elements": "O Si Si O O O Si O O O O Si O Si Si O Si Si O O O Si Si O O O O O O O O O Si O O O Si Si O O O Si O O O O Si O Si O Si O O O O Si O O Si Si O O Si Si O O Si O Si O O O Hf O O Hf O O Hf O O O Hf Hf Hf O O Hf O O Hf O O Hf O O O Hf O O O O O O Hf Hf O O O O O O O O O O O Hf Hf O O O O O O Hf Hf O O Hf O O Hf Hf Hf O O O O Hf O Hf Hf Hf Zr Zr Zr O O O O O O O O Zr", "tags": "110111100111101011111011101101111001010000000011000001100111110010010000122122112221122122111222111111122111211212221221112122122211222221111221111111111111", "positions_angstrom": [[1.738, 2.494, 9.306], [1.704, 8.168, 9.472], [0.545, 3.571, 8.908], [9.704, 1.054, 16.599], [10.52, 4.479, 10.128], [8.791, 3.887, 11.95], [2.996, 2.229, 10.36], [4.433, 6.752, 5.321], [5.133, 9.379, 5.817], [8.468, 9.066, 10.724], [4.856, 5.513, 9.533], [9.392, 7.497, 10.796], [0.618, 9.194, 14.978], [8.955, 9.348, 6.957], [3.254, 7.498, 13.712], [5.259, 4.156, 5.377], [10.089, 4.806, 11.703], [0.358, 10.275, 13.827], [0.762, 9.636, 12.365], [5.776, 9.808, 10.566], [6.446, 4.656, 12.784], [8.358, 6.497, 8.211], [1.247, 10.484, 11.099], [8.216, 9.394, 15.3], [3.308, 3.63, 11.073], [4.256, 7.725, 7.758], [8.596, 6.592, 9.765], [9.674, 6.424, 11.96], [6.817, 6.023, 8.135], [7.057, 10.012, 12.928], [7.586, 6.933, 14.466], [6.571, 2.31, 12.128], [6.857, 9.169, 11.594], [9.848, 2.943, 7.934], [9.446, 10.3, 8.171], [4.02, 3.84, 13.862], [4.066, 5.213, 5.755], [5.756, 0.582, 9.547], [5.896, 3.523, 7.787], [5.955, 1.586, 5.862], [10.474, 4.151, 5.644], [6.244, 3.152, 6.241], [1.408, 8.662, 7.994], [2.59, 8.597, 5.754], [10.284, 9.016, 6.032], [8.441, 7.936, 7.531], [7.198, 3.71, 11.668], [1.435, 0.959, 14.123], [6.064, 0.06, 6.475], [7.864, 3.404, 6.055], [1.165, 8.214, 6.461], [2.559, 4.74, 5.307], [1.379, 4.453, 7.81], [7.487, 0.836, 9.636], [4.477, 1.571, 9.894], [1.242, 4.994, 6.259], [0.971, 6.608, 6.29], [2.588, 6.805, 9.452], [7.994, 0.032, 14.211], [8.934, 0.056, 9.7], [6.585, 7.625, 11.828], [6.947, 4.104, 10.1], [9.262, 3.897, 6.719], [3.867, 6.323, 8.548], [2.209, 9.493, 10.221], [5.434, 0.229, 7.975], [4.122, 8.143, 6.16], [0.26, 7.917, 10.135], [6.134, 4.733, 8.848], [9.126, 5.378, 7.361], [7.634, 10.082, 6.318], [3.843, 5.244, 7.354], [4.358, 2.266, 16.891], [6.168, 7.664, 20.398], [6.166, 10.387, 20.204], [3.011, 10.474, 14.811], [9.667, 7.663, 20.396], [7.919, 5.177, 22.159], [2.839, 4.698, 12.647], [7.439, 1.479, 14.729], [9.67, 10.387, 20.204], [0.916, 2.736, 22.209], [9.667, 3.884, 21.786], [0.852, 2.425, 16.989], [7.775, 7.66, 16.364], [4.416, 5.178, 22.159], [9.665, 2.413, 20.396], [4.475, 7.521, 16.901], [4.416, 7.986, 22.211], [7.917, 2.736, 22.214], [9.699, 10.226, 18.119], [2.591, 0.968, 16.61], [0.852, 4.486, 12.618], [9.668, 9.133, 21.788], [0.918, 7.986, 22.21], [0.918, 10.428, 22.161], [0.904, 6.26, 18.492], [2.63, 4.928, 18.095], [6.161, 6.28, 16.601], [4.569, 7.202, 14.693], [7.941, 6.276, 18.501], [8.019, 1.04, 18.548], [0.932, 1.032, 18.573], [0.916, 5.178, 22.159], [2.668, 3.883, 21.785], [6.225, 10.061, 18.117], [3.014, 8.957, 16.246], [4.239, 1.051, 18.55], [7.917, 10.426, 22.161], [4.379, 8.983, 18.411], [6.018, 8.807, 16.533], [9.669, 5.137, 20.201], [4.435, 6.278, 18.572], [2.668, 10.386, 20.204], [6.168, 5.138, 20.203], [6.168, 2.413, 20.398], [6.063, 3.407, 15.909], [6.168, 3.884, 21.786], [7.917, 6.549, 20.685], [3.715, 6.505, 12.457], [4.527, 3.789, 18.179], [2.706, 6.377, 16.694], [2.668, 2.412, 20.396], [7.787, 3.742, 18.069], [4.417, 2.737, 22.212], [4.417, 1.297, 20.687], [6.213, 4.972, 18.104], [7.918, 7.985, 22.213], [2.666, 5.137, 20.202], [2.667, 9.133, 21.786], [0.87, 3.772, 18.429], [0.853, 9.033, 17.77], [0.916, 6.548, 20.685], [6.168, 9.134, 21.788], [0.916, 1.298, 20.686], [2.667, 7.664, 20.394], [4.417, 10.427, 22.162], [2.586, 3.473, 16.584], [6.141, 1.133, 16.955], [2.669, 10.086, 18.125], [4.478, 1.312, 14.778], [7.916, 1.298, 20.687], [4.417, 6.549, 20.685], [7.941, 2.215, 16.766], [1.081, 7.57, 16.206], [5.732, 2.718, 14.029], [9.677, 5.119, 17.99], [1.89, 6.902, 14.295], [10.298, 0.522, 10.423], [9.414, 0.388, 13.531], [9.732, 3.609, 16.487], [8.092, 9.014, 18.003], [9.723, 6.737, 16.478], [3.338, 9.079, 13.407], [2.261, 1.205, 11.398], [6.088, 6.521, 13.45]]}, "run_times": ["melt and quench of 2 cells with the learned potential PET-MAD, 64 runs (156 atoms): 1,876 to 5,556 s each on 4 vCPUs (AMD EPYC, Intel Xeon).", "r²SCAN relaxation, 128 runs (156 atoms): 100 to 693 s each on 16 vCPUs (AMD EPYC, Intel Xeon).", "HSE06 single point, 4 runs (156 atoms): 367 to 879 s each on 16 vCPUs (AMD EPYC, Intel Xeon)."]}